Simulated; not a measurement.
{"formula": "C11H20AuClN2", "space_group": "C2/c", "property": "spin–orbit splittings at the band edges", "method": {"name": "r²SCAN with spin–orbit coupling", "program": "dft", "known_error": "In our tests on 11 semiconductors with no atom heavier than tellurium, r²SCAN's split-off energies were typically 5% under the measured ones (in Carrier and Wei, arXiv:cond-mat/0403409), while its gaps are usually too narrow, and its spin splittings have had only one test against measurement (Sakano et al., arXiv:1205.3005)."}, "notes": ["The bands, and so the gap, were made self-consistent with spin–orbit coupling, with no atom moved.", "The crystal has an inversion, which with time reversal keeps every level twofold, so no band's spins are split.", "Coordinates of k are in the reciprocal axes of the conventional cell.", "The remaining notes are on the crystal's structure and ground state.", "In a crystal of molecules, the gap in r²SCAN+rVV10 was typically 35 to 45% narrower than by G₀W₀ in our tests.", "With spin–orbit coupling a gap in r²SCAN+rVV10 is usually too narrow, so it needn't be nearer the real one than the gap without."], "structure": {"cell": {"a": 11.078, "b": 11.482, "c": 10.764, "beta": 106.64}, "sites": [["N", "8f", 0.09, 0.0257, 0.3243], ["H", "8f", 0.1127, 0.2125, 0.3431], ["H", "8f", 0.1102, 0.0177, 0.0752], ["H", "8f", 0.1083, 0.1532, 0.9948], ["H", "8f", 0.1295, 0.3828, 0.0581], ["H", "8f", 0.1311, 0.4385, 0.4436], ["H", "8f", 0.1894, 0.4496, 0.2117], ["H", "8f", 0.1855, 0.359, 0.5895], ["H", "8f", 0.2331, 0.1496, 0.532], ["H", "8f", 0.2488, 0.1039, 0.1087], ["H", "8f", 0.2335, 0.1744, 0.8299], ["Au", "4e", 0, 0.7817, 0.25], ["C", "4e", 0, 0.9543, 0.25], ["C", "8f", 0.0562, 0.1402, 0.2964], ["C", "8f", 0.1651, 0.0764, 0.0328], ["C", "8f", 0.2062, 0.0141, 0.9265], ["C", "8f", 0.2156, 0.4058, 0.1334], ["C", "8f", 0.2154, 0.4076, 0.5162], ["Cl", "4e", 0, 0.5825, 0.25]], "relaxed_in": "r²SCAN+rVV10", "starting_structure": "a measured one from the Crystallography Open Database"}, "values": {"r²SCAN_gap_without_the_coupling_eV": 4.43, "r²SCAN_gap_with_the_coupling_eV": 4.3, "valence_top_at": "zone-boundary point k = (0, 1, 0)", "conduction_bottom_at": "near k = (0.08, 0, −0.25)", "valence_spin_splitting_meV": 0, "valence_spin_splitting_coefficient_α_eV_Å": 0, "conduction_spin_splitting_meV": 0, "conduction_spin_splitting_coefficient_α_eV_Å": 0}, "ground_state": {"method": "r²SCAN+rVV10", "program": "dft", "energy_above_hull_meV_per_atom": 125, "magnetic_order": "none"}, "notes_on_the_results": {"notes": ["Without the coupling, neither edge is a threefold level that lies clear of the other bands, so no split-off energy is given."]}, "run_times": {"this_property": ["r²SCAN single point, 2 runs (70 atoms): 10 s (75 k-points) and 12 s (18 k-points) on 16 vCPUs.", "r²SCAN single point with band energies, 2 runs (70 atoms, 18 k-points): 14 s (bands at 49 k-points) and 20 s (bands at 41 k-points) on 16 vCPUs.", "r²SCAN+SOC single point with band energies (70 atoms, 18 k-points, with a search for the band edges over many further k-points): 39 s on 16 vCPUs (Intel Xeon).", "Together these used 25 vCPU-minutes."]}}